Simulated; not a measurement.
{"fragment": "SiF2", "formula": "SiF2", "face": "MnP-type RhSi(011)", "about": "Part of a network of reactions for the thermal atomic layer deposition of RhSi on itself. The slab was cut from the crystal at rev-vdW-DF2's lattice (a = 5.570, b = 3.107, c = 6.393 Å), and is 7.0 Å thick, with its lowest 50% of atoms held and Si outermost. In rev-vdW-DF2 it had the lowest surface energy of 38 endings of 9 low-index faces that aren't polar, each in its smallest cell, at chemical potentials midway between those of the film's equilibria with its two neighbouring solids. In rev-vdW-DF2's tests of this slab with Cl, CO and an adatom, a finer k-mesh than the energies' moved an energy of adsorption by up to 0.02 eV (1.2%), and more held layers by 0.05 eV (3.8%), where the percentages are of those energies' mean size. The film is taken to be this form of the crystal, though it may grow in another, or be amorphous.", "method": "Plane-wave PAW DFT. rev-vdW-DF2 made the structures and vibrations, from starts that learned potentials proposed, and r²SCAN+rVV10, optB88-vdW and RPBE are single points on those structures. optB88-vdW is close kin to rev-vdW-DF2, so their agreement shows little, and RPBE has no dispersion, so it binds large fragments too weakly. A star marks what is adsorbed. Each fragment is alone in its cell on a clean face, where a film that grows is crowded and rough. Energies are electronic, with no zero-point energy unless they say so. The slab is Rh48Si48, with its lowest 48 atoms held, in a cell of 1.58 nm² by 22.5 Å, with a dipole correction. Its k-mesh is 2×2 shifted for structures and 2×2 shifted for energies, which are extrapolated from a Gaussian smearing of 0.2 eV. Each energy had a search for lower electronic states. rev-vdW-DF2's also tested for a magnet, and the other methods have spin only where it found one. Free molecules and solids were relaxed in rev-vdW-DF2 too, in cells and meshes of their own, and each method has one cutoff for them and the slab. Atoms count as bonded within 1.22 times the sum of their covalent radii plus 0.1 Å, and hollows of different stacking aren't told apart. Wavenumbers are with the slab held still, so by the reduced mass the stretch of a bond to one of its atoms is too low, by up to about half where that atom is much the lighter.", "search": "The learned potential PET-MAD relaxed 112 starts, which were made by docking it at random sites. It then tried 64 changes to the lowest. Another learned potential relaxed 144 more starts. DFT relaxed 2 of the proposed structures.", "known_errors": ["Against 9 binding energies of H, O and small molecules on Ru, Rh and Ir, derived from measurements, the mean absolute error was 0.33 eV (29% of the mean size) in rev-vdW-DF2, 0.49 (43%) in r²SCAN+rVV10, 0.33 (29%) in optB88-vdW and 0.29 (25%) in RPBE. In rev-vdW-DF2, all of them were too strong. RPBE's error is mostly that of NH₃ and two alkanes, which it binds too weakly or not at all. In rev-vdW-DF2, 7 differences between them of over 0.2 eV (0.61 on average) were 25% off, and 100% had the right sign. So rev-vdW-DF2 missed our pass mark (0.2 eV and 25%, with differences under 50% off and 85% right in sign). Trends between faces are barely tested. No measured case had a halogen, a precursor or a large ligand, or was on Mo or a compound.", "A random 75 early fragments were searched again, about three times as hard and from another seed. In rev-vdW-DF2 that found a state over 0.1 eV lower (3% of a mean formation energy) in 6 of them, by at most 0.8 eV. The larger ones among them had had about 50 to 65 starts on PET-MAD, where later ones have 112."], "first_starts_that_became_something_else_on_PET-MAD": {"SiF* + F*": 6}, "adsorption_energy_eV": {"reaction": "SiF2(g) → SiF2*", "rev-vdW-DF2": -2.48, "r²SCAN+rVV10": -2.94, "optB88-vdW": -2.43, "RPBE": -1.94, "range": "1.00 eV, 41% of their mean size (0.51 eV without RPBE)", "signs": "agree"}, "formation_energy_eV": {"reaction": "2 HF(g) + SiH4(g) → SiF2* + 3 H2(g)", "rev-vdW-DF2": -3.58, "r²SCAN+rVV10": -3.79, "optB88-vdW": -3.63, "RPBE": -2.82, "range": "0.97 eV, 28% of their mean size (0.21 eV without RPBE)", "signs": "agree"}, "desorption": {"about": "Whole, by detailed balance with an ideal gas, assuming that every collision sticks with no barrier, on 15 sites a nm². It may react sooner. The adsorbate's atoms vibrate harmonically on a rigid slab, with imaginary modes and those under 50 cm⁻¹ raised to that, which understates the entropy of what is loosely bound.", "°C": [200, 300, 400], "rev-vdW-DF2_zero_point_change_on_adsorbing_eV": 0.06, "free_energy_of_adsorption_at_10_Pa_eV": {"rev-vdW-DF2": [-1.17, -0.92, -0.67], "r²SCAN+rVV10": [-1.63, -1.37, -1.12], "optB88-vdW": [-1.12, -0.87, -0.62], "RPBE": [-0.63, -0.37, -0.12]}, "log10_rate_constant_per_s": {"rev-vdW-DF2": [-8.5, -4.1, -1.1], "r²SCAN+rVV10": [-13.4, -8.1, -4.5], "optB88-vdW": [-8.0, -3.7, -0.7], "RPBE": [-2.7, 0.7, 3.0], "range": [10.7, 8.8, 7.5], "range_without_RPBE": [5.4, 4.4, 3.8]}}, "in_rev-vdW-DF2": {"bonded": "Si to 2 Rh", "bonds_to_the_slab_Å": {"Si2–Rh(s)": [2.33, 2.34]}, "own_bonds_Å": {"F1–Si2": 1.61, "Si2–F3": 1.61}, "bader_charge_e": 0.39, "bader_charges_e": {"F1": -0.86, "Si2": 2.11, "F3": -0.86}, "work_function_eV": {"clean": 4.84, "with_it": 5.05}, "d_band_centre_of_the_bonded_atoms_when_clean_eV": -2.06, "largest_move_of_a_slab_atom_Å": 0.2, "wavenumbers_cm-1": "50 97 113 176 203 276 373 815 842", "poses_and_their_eV_above_it_on_the_structures_mesh": [["Si to 2 Rh", 0.0], ["Si to 2 Rh and 1 Si", 0.46]], "structure_Å": "F1 0.00 0.00 2.30; Si2 -0.54 -1.17 1.34; F3 -0.95 -2.31 2.40; Rh(s) 0.63 -1.70 -0.60; Rh(s) -1.99 -0.70 -0.44"}, "run_times": ["a search for a fragment's poses with the learned potential PET-MAD (99 atoms): 377 s on 16 vCPUs (AMD EPYC).", "relaxations with a learned potential, and not DFT (99 atoms): 22 s on one shared H100.", "rev-vdW-DF2 relaxation of a slab, 3 runs (96 to 99 atoms): 34 to 62 s each on 16 vCPUs (AMD EPYC).", "rev-vdW-DF2 single point on a slab, with a search for lower electronic states, 3 runs (96 to 99 atoms): 20 to 252 s each on 16 vCPUs (AMD EPYC).", "r²SCAN+rVV10 single point on a slab, with a search for lower electronic states, 2 runs (96 to 99 atoms): 98 to 112 s each on 16 vCPUs (AMD EPYC).", "optB88-vdW single point on a slab, with a search for lower electronic states, 2 runs (96 to 99 atoms): 26 to 34 s each on 16 vCPUs (AMD EPYC).", "RPBE single point on a slab, with a search for lower electronic states, 2 runs (96 to 99 atoms): 19 to 22 s each on 16 vCPUs (AMD EPYC).", "rev-vdW-DF2 force constants of an adsorbate by finite differences in the DFT code (99 atoms): 285 s on 16 vCPUs (AMD EPYC)."]}